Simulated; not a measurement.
{"formula": "K4MgW3O12", "space_group": "P-1", "property": "electric field gradients and quadrupole couplings", "method": {"name": "r²SCAN", "program": "dft", "known_error": "In our tests on 74 crystals, 83 quadrupole couplings of various elements lay typically 10% from the measured ones, and within 25% four times in five, though small ones can be far off."}, "notes": ["The gradients are for atoms at rest. Vzz is the tensor's principal value of largest size. A coupling is the size of eQVzz/h, for the isotope's tabulated quadrupole moment Q (Stone, IAEA, INDC(NDS)-0833, 2021). A site's number counts its element's sites in the structure's order.", "Spin–orbit coupling is left out, which can move the gradients at and beside W. In our tests it moved some heavy elements' by next to nothing, and Bi's in Bi₂Se₃ by over half.", "We haven't compared a gradient at W1, W2 and W3 with measurement, so the known error doesn't cover it.", "The remaining notes are on the crystal's structure and ground state.", "In a wide-gap oxide of Ti, V, Nb, Ta, Mo or W, the gap in r²SCAN is typically 0 to 15% below the measured edge of absorption, by our tests."], "caution": "Some of these results are doubtful; see the notes after them.", "structure": {"cell": {"a": 7.791, "b": 9.92, "c": 9.964, "alpha": 93.2, "beta": 106.26, "gamma": 105.86}, "sites": [["K", "1a", 0, 0, 0], ["K", "1d", 0.5, 0, 0], ["K", "2i", 0.1422, 0.5635, 0.8843], ["K", "2i", 0.2451, 0.5269, 0.4717], ["K", "2i", 0.2817, 0.2401, 0.7774], ["Mg", "2i", 0.3395, 0.1222, 0.4512], ["W", "2i", 0.1162, 0.8516, 0.6088], ["W", "2i", 0.2616, 0.8151, 0.2554], ["W", "2i", 0.3809, 0.3585, 0.1906], ["O", "2i", 0.0543, 0.6973, 0.272], ["O", "2i", 0.1123, 0.1472, 0.4956], ["O", "2i", 0.1045, 0.6739, 0.6296], ["O", "2i", 0.1764, 0.9494, 0.7778], ["O", "2i", 0.2041, 0.4422, 0.1411], ["O", "2i", 0.2571, 0.9954, 0.268], ["O", "2i", 0.2672, 0.7825, 0.0814], ["O", "2i", 0.2965, 0.9237, 0.5294], ["O", "2i", 0.3404, 0.2171, 0.0563], ["O", "2i", 0.387, 0.3017, 0.3603], ["O", "2i", 0.4001, 0.5137, 0.7854], ["O", "2i", 0.4659, 0.7807, 0.3676]], "relaxed_in": "r²SCAN", "starting_structure": "a measured one from the Crystallography Open Database"}, "values": {"sites": {"K1": {"Vzz_1e21_V_per_m2": 2.41, "asymmetry": 0.87, "isotope": "39K", "quadrupole_coupling_size_MHz": 3.51, "highest_NQR_line_MHz": 1.96}, "K2": {"Vzz_1e21_V_per_m2": 1.86, "asymmetry": 0.73, "isotope": "39K", "quadrupole_coupling_size_MHz": 2.71, "highest_NQR_line_MHz": 1.47}, "K3": {"Vzz_1e21_V_per_m2": 2.0, "asymmetry": 0.97, "isotope": "39K", "quadrupole_coupling_size_MHz": 2.91, "highest_NQR_line_MHz": 1.67}, "K4": {"Vzz_1e21_V_per_m2": 1.22, "asymmetry": 0.69, "isotope": "39K", "quadrupole_coupling_size_MHz": 1.77, "highest_NQR_line_MHz": 0.954}, "K5": {"Vzz_1e21_V_per_m2": 1.46, "asymmetry": 0.39, "isotope": "39K", "quadrupole_coupling_size_MHz": 2.13, "highest_NQR_line_MHz": 1.09}, "Mg": {"Vzz_1e21_V_per_m2": 1.61, "asymmetry": 0.93, "Vzz_axis": "towards a neighbouring O", "isotope": "25Mg", "quadrupole_coupling_size_MHz": 7.75, "highest_NQR_line_MHz": 2.08}, "W1": {"Vzz_1e21_V_per_m2": -8.93, "asymmetry": 0.28}, "W2": {"Vzz_1e21_V_per_m2": 20.8, "asymmetry": 0.37}, "W3": {"Vzz_1e21_V_per_m2": -8.13, "asymmetry": 0.53}, "O1": {"Vzz_1e21_V_per_m2": 1.11, "asymmetry": 0.87, "isotope": "17O", "quadrupole_coupling_size_MHz": 0.684, "highest_NQR_line_MHz": 0.185}, "O2": {"Vzz_1e21_V_per_m2": 2.27, "asymmetry": 0.58, "isotope": "17O", "quadrupole_coupling_size_MHz": 1.4, "highest_NQR_line_MHz": 0.398}, "O3": {"Vzz_1e21_V_per_m2": 1.15, "asymmetry": 0.82, "isotope": "17O", "quadrupole_coupling_size_MHz": 0.71, "highest_NQR_line_MHz": 0.193}, "O4": {"Vzz_1e21_V_per_m2": -0.99, "asymmetry": 0.83, "isotope": "17O", "quadrupole_coupling_size_MHz": 0.615, "highest_NQR_line_MHz": 0.167}, "O5": {"Vzz_1e21_V_per_m2": -0.93, "asymmetry": 0.47, "isotope": "17O", "quadrupole_coupling_size_MHz": 0.575, "highest_NQR_line_MHz": 0.166}, "O6": {"Vzz_1e21_V_per_m2": -2.42, "asymmetry": 0.63, "isotope": "17O", "quadrupole_coupling_size_MHz": 1.5, "highest_NQR_line_MHz": 0.421}, "O7": {"Vzz_1e21_V_per_m2": -1.27, "asymmetry": 0.61, "isotope": "17O", "quadrupole_coupling_size_MHz": 0.787, "highest_NQR_line_MHz": 0.222}, "O8": {"Vzz_1e21_V_per_m2": 2.11, "asymmetry": 0.13, "isotope": "17O", "quadrupole_coupling_size_MHz": 1.31, "highest_NQR_line_MHz": 0.391}, "O9": {"Vzz_1e21_V_per_m2": 0.84, "asymmetry": 0.58, "isotope": "17O", "quadrupole_coupling_size_MHz": 0.522, "highest_NQR_line_MHz": 0.148}, "O10": {"Vzz_1e21_V_per_m2": 1.95, "asymmetry": 0.18, "isotope": "17O", "quadrupole_coupling_size_MHz": 1.21, "highest_NQR_line_MHz": 0.359}, "O11": {"Vzz_1e21_V_per_m2": -1.36, "asymmetry": 0.93, "isotope": "17O", "quadrupole_coupling_size_MHz": 0.839, "highest_NQR_line_MHz": 0.225}, "O12": {"Vzz_1e21_V_per_m2": 2.16, "asymmetry": 0.61, "isotope": "17O", "quadrupole_coupling_size_MHz": 1.34, "highest_NQR_line_MHz": 0.377}}}, "ground_state": {"method": "r²SCAN", "program": "dft", "energy_above_hull_meV_per_atom": 4, "magnetic_order": "none"}, "notes_on_the_results": {"notes": ["Where the asymmetry is near 1, Vzz's sign and axis say little."]}, "run_times": {"this_property": ["r²SCAN single point with electric field gradients (40 atoms, 60 k-points): 33 s on 16 vCPUs (AMD EPYC)."]}}